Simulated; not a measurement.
{"formula": "V6GaSn", "space_group": "Pm-3", "property": "altermagnetism and spin splitting", "method": {"name": "r²SCAN", "program": "dft", "known_error": "Its classing of a given order agreed with a second analysis for all 137 antiferromagnets in our tests, so it is as sure as the calculated order and structure."}, "notes": ["The values leave out spin–orbit coupling.", "The remaining notes are on the crystal's structure and ground state.", "r²SCAN can give a metal moments that are too large, or that the real one lacks, and can choose the wrong order."], "caution": "The crystal's structure or ground state is in some doubt; see the notes after the results.", "structure": {"cell": {"a": 4.927}, "sites": [["V", "6f", 0.2433, 0, 0.5], ["Ga", "1a", 0, 0, 0], ["Sn", "1b", 0.5, 0.5, 0.5]], "relaxed_in": "r²SCAN", "starting_structure": "a calculated one from the Materials Project"}, "values": {"is_altermagnet": false, "largest_spin_moment_within_a_sphere_μB": 1.34}, "ground_state": {"method": "r²SCAN", "program": "dft", "energy_above_hull_meV_per_atom": 35, "magnetic_order": "antiferromagnetic"}, "notes_on_the_results": {"notes": ["In the calculated order, spins are opposed in all of the V–V pairs at 2.40 Å and in all at 2.53 Å. The real crystal's pattern can be another.", "It isn't an altermagnet, since an inversion takes one spin's atoms to the other's, which makes the two spins' bands the same at every k-point. None of the orders that were searched is one.", "The remaining notes are on the crystal's structure and ground state.", "In its magnetic order, a distortion strains the crystal by up to 0.6% and shifts atoms by up to 0.05 Å, which is averaged out in the structure that is given."]}}